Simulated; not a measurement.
{"formula": "PdZrSe2", "space_group": "P2_1/c", "property": "band gap", "method": {"name": "HSE06, without phonons or spin–orbit coupling, but for the values that name the coupling", "program": "dft", "known_error": "In our tests on nine compounds of Pd, Pt or Ir without moments, none an oxide, fluoride or chloride, HSE06 missed the measured gap by 0.3 eV on average, either way."}, "notes": ["The change that spin–orbit coupling makes to the gap is from HSE06 made self-consistent with it."], "structure": {"cell": {"a": 7.5, "b": 6.775, "c": 8.364, "beta": 118.32}, "sites": [["Pd", "4e", 0.114, 0.1626, 0.06], ["Zr", "4e", 0.0523, 0.5477, 0.8183], ["Se", "4e", 0.2247, 0.7084, 0.1681], ["Se", "4e", 0.3184, 0.2433, 0.3933]], "relaxed_in": "r²SCAN+rVV10", "starting_structure": "a calculated one from the Alexandria database"}, "values": {"band_gap_eV": 0.66, "gap_type": "direct", "valence_top_at": "Γ", "conduction_bottom_at": "Γ", "least_direct_gap_eV": 0.66, "band_gap_with_spin_orbit_eV": 0.64, "least_direct_gap_with_spin_orbit_eV": 0.64}, "ground_state": {"method": "r²SCAN+rVV10", "program": "dft", "energy_above_hull_meV_per_atom": 139, "band_gap_eV": 0.26, "magnetic_order": "none"}, "run_times": {"this_property": ["HSE06 single point with band energies, 4 runs (16 atoms): from 30 s (18 k-points, bands at 3 k-points) to 79 s (40 k-points, bands at 5 k-points) on 16 vCPUs (AMD EPYC), summing to 3.1 min.", "HSE06 single point, 2 runs (16 atoms): 20 s (18 k-points) and 37 s (40 k-points) on 16 vCPUs (AMD EPYC).", "r²SCAN+SOC single point with band energies (16 atoms, 36 k-points, with a search for the band edges over many further k-points): 26 s on 16 vCPUs (AMD EPYC).", "HSE06+SOC single point (16 atoms, 18 k-points): 2.1 min on 32 vCPUs (AMD EPYC).", "HSE06+SOC single point with band energies (16 atoms, 18 k-points, bands at 7 k-points): 3.6 min on 32 vCPUs (AMD EPYC).", "r²SCAN single point (16 atoms, 30 k-points): 15 s on 4 vCPUs (AMD EPYC).", "r²SCAN single point (16 atoms, 120 k-points): 13 s on 16 vCPUs (AMD EPYC).", "r²SCAN single point with band energies (16 atoms, 72 k-points, bands at 120 k-points): 26 s on 16 vCPUs (AMD EPYC).", "r²SCAN single point with band energies (16 atoms, 72 k-points, bands at 5 k-points): 26 s on 4 vCPUs (AMD EPYC).", "Together these used 4.5 vCPU-hours."]}}